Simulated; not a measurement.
{"fragment": "CH3CHCH2", "formula": "C3H6", "face": "θ-CuAl₂(001)", "about": "Part of a network of reactions for the thermal atomic layer deposition of CuAl2 on itself. The slab was cut from the crystal at rev-vdW-DF2's lattice (a = 6.044, c = 4.870 Å), and is 7.1 Å thick, with its lowest 55% of atoms held and Al outermost. In rev-vdW-DF2 it had the lowest surface energy of 29 endings of 9 low-index faces that aren't polar, each in its smallest cell, at chemical potentials midway between those of the film's equilibria with its two neighbouring solids. In rev-vdW-DF2's tests of this slab with Cl, CO and an adatom, a finer k-mesh than the energies' moved an energy of adsorption by up to 0.07 eV (5.8%), a wider cell (where the site was the same) by 0.02 eV (1.8%), and more held layers by 0.10 eV (8.0%), where the percentages are of those energies' mean size. The film is taken to be this form of the crystal, though it may grow in another, or be amorphous.", "method": "Plane-wave PAW DFT. rev-vdW-DF2 made the structures and vibrations, from starts that learned potentials proposed, and r²SCAN+rVV10, optB88-vdW and RPBE are single points on those structures. optB88-vdW is close kin to rev-vdW-DF2, so their agreement shows little, and RPBE has no dispersion, so it binds large fragments too weakly. A star marks what is adsorbed. Each fragment is alone in its cell on a clean face, where a film that grows is crowded and rough. Energies are electronic, with no zero-point energy unless they say so. The slab is Al64Cu24, with its lowest 48 atoms held, in a cell of 1.46 nm² by 25 Å, with a dipole correction. Its k-mesh is 3×3 for structures and 3×3 for energies, which are extrapolated from a Gaussian smearing of 0.2 eV. Each energy had a search for lower electronic states. rev-vdW-DF2's also tested for a magnet, and the other methods have spin only where it found one. Free molecules and solids were relaxed in rev-vdW-DF2 too, in cells and meshes of their own, and each method has one cutoff for them and the slab. Atoms count as bonded within 1.22 times the sum of their covalent radii plus 0.1 Å, and hollows of different stacking aren't told apart. Wavenumbers are with the slab held still, so by the reduced mass the stretch of a bond to one of its atoms is too low, by up to about half where that atom is much the lighter.", "search": "The learned potential PET-MAD relaxed 112 starts, which were made by docking it at random sites. It then tried 64 changes to the lowest. Another learned potential relaxed 144 more starts. DFT relaxed 5 of the proposed structures.", "known_errors": ["Against 9 binding energies of H, O and small molecules on Ru, Rh and Ir, derived from measurements, the mean absolute error was 0.33 eV (29% of the mean size) in rev-vdW-DF2, 0.49 (43%) in r²SCAN+rVV10, 0.33 (29%) in optB88-vdW and 0.29 (25%) in RPBE. In rev-vdW-DF2, all of them were too strong. RPBE's error is mostly that of NH₃ and two alkanes, which it binds too weakly or not at all. In rev-vdW-DF2, 7 differences between them of over 0.2 eV (0.61 on average) were 25% off, and 100% had the right sign. So rev-vdW-DF2 missed our pass mark (0.2 eV and 25%, with differences under 50% off and 85% right in sign). Trends between faces are barely tested. No measured case had a halogen, a precursor or a large ligand, or was on Mo or a compound.", "A random 75 early fragments were searched again, about three times as hard and from another seed. In rev-vdW-DF2 that found a state over 0.1 eV lower (3% of a mean formation energy) in 6 of them, by at most 0.8 eV. The larger ones among them had had about 50 to 65 starts on PET-MAD, where later ones have 112."], "adsorption_energy_eV": {"reaction": "CH3CHCH2(g) → CH3CHCH2*", "rev-vdW-DF2": -1.09, "r²SCAN+rVV10": -1.31, "optB88-vdW": -1.15, "RPBE": -0.45, "range": "0.86 eV, 86% of their mean size (0.22 eV without RPBE)", "signs": "agree"}, "formation_energy_eV": {"reaction": "3 CH4(g) → CH3CHCH2* + 3 H2(g)", "rev-vdW-DF2": 1.74, "r²SCAN+rVV10": 1.86, "optB88-vdW": 1.65, "RPBE": 2.59, "range": "0.94 eV, 48% of their mean size (0.21 eV without RPBE)", "signs": "agree"}, "desorption": {"about": "Whole, by detailed balance with an ideal gas, assuming that every collision sticks with no barrier, on 15 sites a nm². It may react sooner. The adsorbate's atoms vibrate harmonically on a rigid slab, with imaginary modes and those under 50 cm⁻¹ raised to that, which understates the entropy of what is loosely bound.", "°C": [200, 300, 400], "rev-vdW-DF2_zero_point_change_on_adsorbing_eV": 0.01, "free_energy_of_adsorption_at_10_Pa_eV": {"rev-vdW-DF2": [0.21, 0.48, 0.74], "r²SCAN+rVV10": [-0.01, 0.26, 0.52], "optB88-vdW": [0.15, 0.41, 0.68]}, "log10_rate_constant_per_s": {"rev-vdW-DF2": [6.3, 8.3, 9.6], "r²SCAN+rVV10": [4.0, 6.3, 7.9], "optB88-vdW": [5.7, 7.7, 9.1], "range": [2.3, 2.0, 1.7]}, "unbound_at_this_structure_or_too_weakly_bound_for_a_rate_in": ["RPBE"]}, "in_rev-vdW-DF2": {"bonded": "C to 1 Al (×2)", "bonds_to_the_slab_Å": {"C1–Al(s)": [2.0], "C4–Al(s)": [2.02]}, "own_bonds_Å": {"C1–H2": 1.11, "C1–H3": 1.11, "C1–C4": 1.54, "C4–H5": 1.11, "C4–C6": 1.53, "C6–H7": 1.1, "C6–H8": 1.1, "C6–H9": 1.1}, "bader_charge_e": -1.36, "bader_charges_e": {"C1": -0.66, "H2": -0.01, "H3": -0.03, "C4": -0.59, "H5": -0.04, "C6": 0.02, "H7": -0.02, "H8": -0.02, "H9": -0.01}, "work_function_eV": {"clean": 4.06, "with_it": 4.05}, "largest_move_of_a_slab_atom_Å": 0.5, "wavenumbers_cm-1": "58 127 164 207 243 303 408 544 604 867 913 973 1000 1034 1110 1171 1260 1350 1372 1430 1439 2839 2859 2895 2903 2953 2976", "poses_and_their_eV_above_it_on_the_structures_mesh": [["C to 1 Al (×2)", 0.0], ["C to 1 Al (×2)", 0.17], ["C to 1 Al (×2)", 0.21], ["C to 2 Al; C to 1 Al", 0.3]], "structure_Å": "C1 0.00 0.00 1.98; H2 -0.72 0.07 2.81; H3 0.74 0.81 2.15; C4 0.72 -1.36 2.00; H5 -0.05 -2.15 2.12; C6 1.71 -1.47 3.17; H7 2.53 -0.75 3.06; H8 2.15 -2.47 3.25; H9 1.21 -1.24 4.13; Al(s) -0.89 0.54 0.26; Al(s) 1.54 -1.88 0.24"}, "run_times": ["a search for a fragment's poses with the learned potential PET-MAD (97 atoms): 343 s on 16 vCPUs (AMD EPYC).", "relaxations with a learned potential, and not DFT (97 atoms): 27 s on one shared H100.", "rev-vdW-DF2 relaxation of a slab, 6 runs (88 to 97 atoms): 45 to 273 s each on 16 vCPUs (AMD EPYC).", "rev-vdW-DF2 single point on a slab, with a search for lower electronic states, 3 runs (88 to 97 atoms): 29 to 244 s each on 16 vCPUs (AMD EPYC).", "r²SCAN+rVV10 single point on a slab, with a search for lower electronic states, 2 runs (88 to 97 atoms): 112 to 126 s each on 16 vCPUs (AMD EPYC).", "optB88-vdW single point on a slab, with a search for lower electronic states, 2 runs (88 to 97 atoms): 32 to 47 s each on 16 vCPUs (AMD EPYC).", "RPBE single point on a slab, with a search for lower electronic states, 2 runs (88 to 97 atoms): 34 to 46 s each on 16 vCPUs (AMD EPYC).", "rev-vdW-DF2 force constants of an adsorbate by finite differences in the DFT code, 2 runs (97 atoms): 556 to 609 s each on 16 vCPUs (AMD EPYC)."]}